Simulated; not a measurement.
{"formula": "TmCu4Ag", "space_group": "F-43m", "property": "orbital make-up of the electronic states", "method": {"name": "r²SCAN, with Löwdin's projections of the states", "program": "our DFT code", "known_error": "In our tests on 61 crystals, our DFT code and VASP agreed within 0.05 eV on a centre and 1 point on a share nine times in ten, but another choice of orbitals often changes a share by 10 to 60% of itself, and typically moves a centre by 0.1 eV, or by 0.3 for an early metal's d and 0.7 for a metal's p."}, "notes": ["Our DFT code projects the states on free atoms' orbitals, made orthogonal by Löwdin's method, and our own script averages over energy, so counts and shares are approximate.", "A shell's centre is the mean energy of the middle 80% of its filled states, over all its element's atoms, and its marks are the means around their 10% and 90% points. Its count includes its share of the bonds, so a formally empty shell has one too.", "Energies are from the Fermi level, and states are counted down to −12 eV, or −17 for Tm 5d. A shell may have gaps between its marks, so its centre is a mean and needn't be a level. Weight in a distant band can pull a mark far out, and the centre too.", "Densities of states are of both spins, and are converged to about 5%, except beside narrow peaks and in dips. Those at the Fermi level are averaged over about 0.1 eV, so beside a steep edge they take in its tail.", "The d shell of Tm is wide enough to take in part of the neighbours' states, so its weight in the filled states and at the Fermi level can be too high.", "The remaining notes are on the crystal's structure and ground state.", "Tm is calculated as trivalent, with its 4f electrons held in the core, so their moment and levels are left out. Its PAW file is pslibrary's, regenerated with an added f projector that was set by agreement with VASP."], "caution": "Some of these results are doubtful; see the notes after them.", "values": {"filled_shells": {"Tm 5d": {"electrons_per_atom": 2.6, "centre_eV": -2.78, "lower_mark_eV": -5.8, "upper_mark_eV": -0.2}, "Cu 3d": {"electrons_per_atom": 9.7, "centre_eV": -3.15, "lower_mark_eV": -4.4, "upper_mark_eV": -2.1}, "Ag 4d": {"electrons_per_atom": 9.8, "centre_eV": -5.17, "lower_mark_eV": -5.8, "upper_mark_eV": -3.4}}, "states_at_the_fermi_level_per_eV_per_atom": 0.56, "mean_states_per_eV_per_atom_in_ranges_from_the_fermi_level": {"−1.5 to 0 eV": 0.33, "−0.3 to 0 eV": 0.58, "0 to 0.3 eV": 0.41, "0 to 1.5 eV": 0.23}, "shares_at_the_fermi_level_percent": {"Tm 5d": 32, "Cu 3d": 21, "Ag 4d": 1, "the rest": 46}, "states_at_the_fermi_level_per_eV_per_atom_of_its_element": {"Tm 5d": 1.08, "Cu 3d": 0.18, "Ag 4d": 0.026}}, "structure": {"cell": {"a": 7.028}, "sites": [["Tm", "4a", 0, 0, 0], ["Cu", "16e", 0.6242, 0.6242, 0.6242], ["Ag", "4c", 0.25, 0.25, 0.25]], "relaxed_in": "r²SCAN", "starting_structure": "a calculated one from the Materials Project"}, "ground_state": {"method": "r²SCAN", "program": "our DFT code", "energy_above_hull_meV_per_atom": 0, "magnetic_order_without_4f_moments": "none"}, "notes_on_the_results": {"notes": ["Within 1.5 eV of the Fermi level the density of states, per eV and atom and averaged over about 0.1 eV, is highest (0.60) at −0.20 eV. It stays above half of that from −0.58 to +0.68 eV. Within 1.5 eV of the Fermi level it is lowest (0.034) at +1.35 eV.", "The rest of the states lies in shells that aren't named, such as most elements' outer s, or in no orbital, as between the atoms. At the Fermi level it is so large that the named shells are a poor description. Most metals' empty p shells aren't projected on, so their neighbours' counts and shares take in part of that weight."]}, "run_times": {"this_property": ["Our DFT code, r²SCAN single point with density of states (6 atoms, 9×9×9 k-mesh, 16×16×16 k-mesh for the density of states): 40 s on 4 vCPUs (AMD EPYC)."]}}